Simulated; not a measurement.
{"formula": "TiMnRhGa", "space_group": "I-4m2", "property": "altermagnetism and spin splitting", "method": {"name": "r²SCAN", "program": "dft", "known_error": "Its classing of a given order agreed with a second analysis for all 137 antiferromagnets in our tests, so it is as sure as the calculated order and structure."}, "notes": ["In the calculated order, spins are opposed in half of the Mn–Mn pairs at 4.28 Å and in all at 4.42 Å. The real crystal's pattern can be another.", "The remaining notes are on the crystal's structure and ground state.", "r²SCAN can choose the wrong magnetic order, or give one to a crystal that really has none."], "caution": "The crystal's structure or ground state is in some doubt; see the notes after the results.", "structure": {"cell": {"a": 4.423, "c": 5.845}, "sites": [["Ti", "2a", 0, 0, 0], ["Mn", "2c", 0, 0.5, 0.25], ["Rh", "2d", 0, 0.5, 0.75], ["Ga", "2b", 0, 0, 0.5]], "relaxed_in": "r²SCAN", "starting_structure": "a calculated one from the Open Quantum Materials Database"}, "values": {"is_altermagnet": false, "largest_spin_moment_within_a_sphere_μB": 3.64}, "ground_state": {"method": "r²SCAN", "program": "dft", "energy_above_hull_meV_per_atom": 28, "magnetic_order": "antiferromagnetic"}, "notes_on_the_results": {"notes": ["It isn't an altermagnet, since a translation takes one spin's atoms to the other's, which makes the two spins' bands the same at every k-point. None of the orders that were searched is one.", "The remaining notes are on the crystal's structure and ground state.", "The crystal's relaxation began in space group F-43m with 4 atoms in the primitive cell, and didn't keep that symmetry.", "Calculated moments can open a gap as narrow as this crystal's in one that is really a metal, as r²SCAN's do in TaSe₂, though a real gap may also be wider."]}}